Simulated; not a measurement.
{"formula": "Ir2CrGa", "space_group": "I4/mmm", "property": "magnetic moments under pressure", "method": {"name": "r²SCAN, from cells of slightly less and more volume with the shape and atoms relaxed, at 0 K", "program": "dft", "known_error": "In our tests of r²SCAN on three strongly magnetic metals, the net moment's fall with pressure was within 12% of the measured one in two of them, but three times too small in YFe₂, and in 29 crystals whose d ln m/d ln V was 1 or more, another meta-GGA found no magnetic order in half, and typically differed by a factor of two in the rest."}, "notes": ["The values leave out spin–orbit coupling.", "The remaining notes are on the crystal's structure and ground state.", "r²SCAN can give a metal moments that are too large, or that the real one lacks, and can choose the wrong order."], "structure": {"cell": {"a": 4.017, "c": 6.809}, "sites": [["Ir", "4d", 0, 0.5, 0.25], ["Cr", "2a", 0, 0, 0], ["Ga", "2b", 0, 0, 0.5]], "relaxed_in": "r²SCAN", "starting_structure": "a calculated one from the Alexandria database"}, "values": {"log_moment_slope_with_log_volume": 1.16, "hydrostatic_bulk_modulus_GPa": 253}, "ground_state": {"method": "r²SCAN", "program": "dft", "energy_above_hull_meV_per_atom": 0, "magnetic_order": "antiferromagnetic"}, "notes_on_the_results": {"notes": ["With 2% less and more volume (steps of 0.02 in ln V), and the shape and atoms relaxed, in the same magnetic order, the pressure changes by +5.30 and −4.80 GPa, which is a bulk modulus of 253 GPa. Each 1% of volume changes a by 0.33% and c by 0.34%.", "The integral of the spin density's size, which is 0.73 μB per atom, changes by −2.28% when squeezed and by +2.37% when stretched, so d ln m/d ln V is 1.16."]}, "run_times": {"this_property": ["r²SCAN relaxation in a fixed cell, 5 runs (16 atoms, 392 k-points, spin-polarised, 1 step): 19 to 27 s each on 16 vCPUs (AMD EPYC), summing to 1.9 min."]}}